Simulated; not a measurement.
{"formula": "Y2OS2", "space_group": "P2_1/c", "property": "refractive index and optical absorption", "method": {"name": "r²SCAN by independent particles, moved to HSE06's gap, without excitons, local fields, phonons or spin–orbit coupling", "program": "dft", "known_error": "In our tests on 54 crystals with direct gaps over 1.2 eV, it missed the refractive index measured below the gap by 3% on average, while Abbe numbers were about a quarter too high, and absorption near the edge was often only half the measured."}, "notes": ["The onsets share the error of HSE06's gap. In our tests on 150 semiconductors to which it gave 1 to 4 eV, HSE06 missed the measured gap by 0.3 eV on average, and was up to about 1 eV too narrow in ionic ones.", "The remaining notes are on the crystal's structure and ground state.", "The gap in r²SCAN is typically 20 to 30% too narrow, by our tests."], "caution": "The crystal's structure or ground state is in some doubt; see the notes after the results.", "structure": {"cell": {"a": 8.282, "b": 6.888, "c": 6.867, "beta": 99.46}, "sites": [["Y", "4e", 0.0759, 0.1446, 0.322], ["Y", "4e", 0.3611, 0.5543, 0.2499], ["O", "4e", 0.1166, 0.087, 0.6495], ["S", "4e", 0.1801, 0.6334, 0.5759], ["S", "4e", 0.4242, 0.2233, 0.4695]], "relaxed_in": "r²SCAN", "starting_structure": "a measured one from the Crystallography Open Database"}, "values": {"refractive_index_at_long_wavelengths": 2.35, "electronic_permittivity": 5.52, "refractive_index_at_589_nm": 2.45, "refractive_index_at_589_nm_by_polarisation": {"at 45° from a": 2.4, "along b": 2.47, "at 36° from c": 2.47}, "birefringence_at_long_wavelengths": 0.063, "birefringence_at_589_nm": 0.073, "abbe_number": 19, "onset_of_direct_absorption_at_1_per_μm_eV": 3.71, "onset_above_band_gap_eV": 0.13, "onset_of_direct_absorption_at_10_per_μm_eV": 4.16, "direct_absorption_at_589_nm_per_μm": 0, "efficiency_of_an_ideal_solar_cell_0.5_μm_thick_by_direct_absorption_percent": 0.5}, "ground_state": {"method": "r²SCAN", "program": "dft", "energy_above_hull_meV_per_atom": 11, "magnetic_order": "none"}, "notes_on_the_results": {"notes": ["Every transition is moved up by 0.64 eV, which makes the least direct gap 3.69 eV, as in HSE06. The band gap in HSE06 is 3.58 eV, and without phonons nothing is absorbed between the two.", "The transition across r²SCAN's least direct gap, at Γ, is weak: its Kane energy 2|p|²/m is 0.28 eV, as a mean over polarisations. The first transition at that point whose mean Kane energy is 1 eV or more lies 1.02 eV higher.", "Some polarisation reaches 1 per μm at 3.69 eV, and at 3.86 eV all of them do, a spread of 0.17 eV.", "Up to 11 eV, the mean ε₂, smoothed, has a peak of 9.1 at 6.3 eV.", "The remaining notes are on the crystal's structure and ground state.", "Learned potentials relaxed some other structures of this formula and put them higher, and DFT didn't calculate them, so one may still be lower."]}, "run_times": {"this_property": ["HSE06 single point with band energies (20 atoms, 24 k-points, bands at 1 k-point): 73 s on 16 vCPUs (AMD EPYC).", "r²SCAN single point with independent-particle optics, 2 runs (20 atoms, 48 k-points): 25 s (1 k-point for the optics, 76 empty bands) and 8.5 min (115 empty bands) on 4 vCPUs (AMD EPYC).", "Together these used 55 vCPU-minutes."]}}